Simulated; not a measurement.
{"formula": "CsRb3Cu2As2", "space_group": "Pm", "property": "Bader charges", "method": {"name": "r²SCAN+rVV10, with Bader's analysis of the density", "program": "our DFT code", "known_error": "In our tests on over 100 crystals, our DFT code's and VASP's mean charges of an element differed by 0.01 e in the median, and by about 0.3 e at most, in perchlorates, where our DFT code's match a calculation with all the electrons."}, "notes": ["A Bader charge is not an oxidation state: in a salt it's usually smaller, and in an alloy it also counts how the atoms share the space.", "Our own script averages the atoms' charges, and gives any maximum of the density on a bond between two like atoms of a non-metal or metalloid to those atoms.", "The remaining notes are on the crystal's structure and ground state.", "The gap in r²SCAN+rVV10 is typically 20 to 30% too narrow, by our tests."], "values": {"mean_charges_e": {"Cs": 0.67, "Rb": 0.72, "Cu": -0.14, "As": -1.28}, "mean_basin_volumes_Å3": {"Cs": 37.0, "Rb": 28.9, "Cu": 23.4, "As": 39.2}}, "structure": {"cell": {"a": 6.258, "b": 6.115, "c": 6.878, "beta": 108.99}, "sites": [["Cs", "1a", 0, 0, 0], ["Rb", "1a", 0.3494, 0, 0.6774], ["Rb", "1b", 0.0812, 0.5, 0.3454], ["Rb", "1b", 0.7392, 0.5, 0.6708], ["Cu", "2c", 0.5464, 0.2516, 0.177], ["As", "1a", 0.7524, 0, 0.4175], ["As", "1b", 0.3351, 0.5, 0.9368]], "relaxed_in": "r²SCAN+rVV10", "starting_structure": "a calculated one from the Open Quantum Materials Database"}, "ground_state": {"method": "r²SCAN+rVV10", "program": "our DFT code", "energy_above_hull_meV_per_atom": 5, "magnetic_order": "none"}, "run_times": {"this_property": ["Our DFT code, r²SCAN+rVV10 single point with Bader charges (8 atoms, 150 k-points): 77 s on 4 vCPUs (Intel Xeon)."]}}